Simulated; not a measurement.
{"formula": "Bi2(SO4)3", "space_group": "R-3", "property": "Seebeck coefficient against doping and temperature", "of": {"carriers": "electrons"}, "method": {"name": "Boltzmann equation at a constant relaxation time, on HSE06's bands with spin–orbit coupling, as our own script fitted them to its levels and r²SCAN's", "program": "The DFT code and BoltzTraP2 26.3.1", "known_error": "In our only tests with gaps over 1 eV in r²SCAN, on three oxides and TiCoSb, whose gaps reach 2.2 eV, it fell short of all 14 measured coefficients, typically by a third. Our checks add no k-points between the lines that a note describes, so a value can occasionally be off by several times what they show, above all where many bands cross near an edge, as in a supercell."}, "notes": ["Each mass is that of one parabolic band with as many electrons and the same conductivity or Seebeck coefficient.", "The values without an axis are for grains of all orientations side by side.", "While one sign of carrier conducts, the coefficient depends on how the relaxation time changes with energy, and not on its length. The second set of values has scattering in proportion to the density of states, which in doped crystals missed measurements by more, nearly always falling short, and sometimes had the wrong sign.", "The highest power factor is sought among the dopings of 10¹⁷ to 10²¹ per cm³ that give the coefficient the carriers' own sign, and leave the Fermi level within 0.5 eV of the gap.", "Doping only moves the Fermi level in the static crystal's bands, which is crude at 10²¹ per cm³. Phonon drag and polarons are left out, and whether the crystal can be so doped or so heated isn't calculated.", "The remaining notes are on the crystal's structure and ground state.", "With spin–orbit coupling a gap in r²SCAN is usually too narrow, so it needn't be nearer the real one than the gap without."], "structure": {"cell": {"a": 9.114, "c": 24.011}, "sites": [["Bi", "6c", 0, 0, 0.1417], ["Bi", "6c", 0, 0, 0.3501], ["S", "18f", 0.0068, 0.2849, 0.7489], ["O", "18f", 0.006, 0.787, 0.1949], ["O", "18f", 0.0263, 0.2213, 0.0848], ["O", "18f", 0.0662, 0.4971, 0.0619], ["O", "18f", 0.091, 0.2215, 0.7105]], "relaxed_in": "r²SCAN", "starting_structure": "a calculated one from the Alexandria database"}, "values": {"net_doping_per_cm3": [1e+18, 1e+19, 1e+20, 1e+21], "seebeck_coefficient_microvolt_per_K": {"300 K": [-656, -457, -260, -66], "600 K": [-702, -504, -305, -100], "900 K": [-726, -528, -329, -124]}, "seebeck_coefficient_with_scattering_by_density_of_states_microvolt_per_K": {"300 K": [-613, -415, -218, -28], "600 K": [-671, -473, -274, -71], "900 K": [-702, -504, -305, -102]}, "seebeck_coefficient_by_axis_microvolt_per_K": {"a": {"300 K": [-655, -456, -260, -66], "600 K": [-701, -502, -303, -97], "900 K": [-724, -525, -326, -120]}, "c": {"300 K": [-657, -459, -261, -64], "600 K": [-706, -507, -308, -106], "900 K": [-733, -534, -335, -133]}}, "conductivity_over_relaxation_time_1e18_per_ohm_m_s": {"300 K": [0.0064, 0.064, 0.63, 4.8], "600 K": [0.0041, 0.041, 0.4, 3.0], "900 K": [0.0027, 0.027, 0.27, 2.1]}, "conductivity_over_relaxation_time_by_axis_1e18_per_ohm_m_s": {"a": {"300 K": [0.0068, 0.068, 0.67, 5.0], "600 K": [0.0043, 0.043, 0.42, 3.1], "900 K": [0.0028, 0.028, 0.28, 2.2]}, "c": {"300 K": [0.0057, 0.057, 0.56, 4.3], "600 K": [0.0037, 0.037, 0.36, 2.7], "900 K": [0.0025, 0.025, 0.25, 2.0]}}, "fermi_level_above_the_conduction_band_bottom_eV": {"300 K": [-0.14, -0.08, -0.02, 0.07], "600 K": [-0.34, -0.22, -0.09, 0.05], "900 K": [-0.55, -0.37, -0.19, 0.01]}, "conductivity_mass_in_electron_masses": {"300 K": [4.4, 4.4, 4.5, 5.9], "600 K": [6.9, 6.9, 7.1, 9.4], "900 K": [10, 10, 11, 13]}, "seebeck_mass_in_electron_masses": {"300 K": [3.5, 3.5, 3.4, 2.2], "600 K": [2.5, 2.5, 2.5, 1.8], "900 K": [2.0, 2.0, 2.0, 1.6]}, "highest_power_factor_over_relaxation_time_1e10_W_per_m_K2_s": {"300 K": 5.1, "600 K": 4.9, "900 K": 4.3}, "doping_at_that_power_factor_per_cm3": {"300 K": 3e+20, "600 K": 3e+20, "900 K": 4e+20}, "seebeck_coefficient_at_that_power_factor_microvolt_per_K": {"300 K": -179, "600 K": -197, "900 K": -201}, "gap_of_these_bands_eV": 4.66}, "ground_state": {"method": "r²SCAN", "program": "dft", "energy_above_hull_meV_per_atom": 25, "magnetic_order": "none"}, "notes_on_the_results": {"notes": ["The bands are r²SCAN's, corrected by a fit to HSE06's own levels at 34 k-points. Near the edges the fit misses a point that is left out of it by about 2 meV, on average.", "The bands have a gap of 4.66 eV, against a gap of 3.77 eV in r²SCAN with spin–orbit coupling.", "Within 0.3 eV of their bottom, the conduction bands have minima at Γ (one valley), at Γ (one valley, 0.17 eV higher) and at the zone-boundary point k = (0, 0, 1.5) (one valley, 0.19 eV higher). Here k is in the reciprocal axes of the conventional cell. Valleys with a barrier of under 15 meV between them count as one. Where two bands cross, the interpolation can make the crossing look like a valley.", "The sums count the calculated bands' states within 1.2 eV of the band edges, with BoltzTraP2's limit on the Fermi function's argument (fd._FD_XMAX) set to 60. For the second set, our script finds the mean squared velocity at each energy in bins of 0.005 meV, on up to eight randomly shifted k-meshes.", "BoltzTraP2 interpolated the bands from 162 k-points that symmetry leaves distinct, and misses further points near the edges by about 1 meV. The crystal's lattice planes lie up to 8.0 Å apart, so each k-point near a band edge was put on a line of 16 across the zone, at right angles to those planes. As a check, the sums were repeated with lines of half as many, and with a Fourier series that is smoother from one line to the next, each time with other random shifts. That changes the given tables of Seebeck coefficients and conductivities by 1% or less, with a coefficient's size taken as at least 86 μV/K and at most 500.", "The remaining notes are on the crystal's structure and ground state.", "The crystal lies 25 meV per atom above another structure of this formula, one from the Materials Project in space group C2/c.", "Without spin–orbit coupling, a wide gap in r²SCAN of an oxide of Bi is typically within about 10% of the measured edge of absorption."]}, "run_times": {"this_property": ["r²SCAN+SOC single point with band energies, 4 runs (34 atoms, 16 k-points): from 30 s (bands at 14 k-points) to 64 s (bands at 53 k-points) on 16 vCPUs, summing to 2.9 min.", "Gaussian-process model of a hybrid's correction to the bands, 3 runs: 2 s each on 4 vCPUs (AMD EPYC), summing to 6 s.", "HSE06+SOC single point with band energies, 5 runs (34 atoms, 2×2×2 k-mesh, bands at 6 k-points, light settings): 3.1 to 5.7 min each on 32 vCPUs (Intel Xeon), summing to 23 min.", "r²SCAN+SOC single point with band energies, 2 runs (34 atoms, 16 k-points): 1.7 min (bands at 57 k-points) and 3.1 min (bands at 58 k-points) on 16 vCPUs (Intel Xeon).", "BoltzTraP2, band interpolation and Boltzmann transport, 3 runs (34 atoms, 22 bands): from 25 s to 28 s (both of those: 162 irreducible k-points) on 4 vCPUs (AMD EPYC), summing to 80 s.", "BoltzTraP2, band interpolation and search for valleys (34 atoms, 22 bands, 53 irreducible k-points): 3 s on 4 vCPUs (AMD EPYC).", "Together these used 14 vCPU-hours."]}}